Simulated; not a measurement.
{"formula": "SrLa3Cr4O12", "space_group": "Cm", "property": "magnetic moments under pressure", "method": {"name": "r²SCAN+U (U = 1 eV on Cr), from cells of slightly less and more volume with the shape and atoms relaxed, at 0 K", "program": "dft", "known_error": "In our tests of r²SCAN on three strongly magnetic metals, the net moment's fall with pressure was within 12% of the measured one in two of them, but three times too small in YFe₂, and in 29 crystals whose d ln m/d ln V was 1 or more, another meta-GGA found no magnetic order in half, and typically differed by a factor of two in the rest."}, "notes": ["The remaining notes are on the crystal's structure and ground state.", "r²SCAN+U can choose the wrong magnetic order, or give one to a crystal that really has none."], "caution": "Some of these results are doubtful; see the notes after them.", "values": {"log_moment_slope_with_log_volume": 0.35, "hydrostatic_bulk_modulus_GPa": 192}, "structure": {"cell": {"a": 7.792, "b": 7.65, "c": 7.78, "beta": 90.5}, "sites": [["Sr", "2a", 0, 0, 0], ["La", "2a", 0.0008, 0, 0.4942], ["La", "2a", 0.4947, 0, 0.4981], ["La", "2a", 0.5034, 0, 0.9945], ["Cr", "4b", 0.2491, 0.2499, 0.2462], ["Cr", "4b", 0.2489, 0.2498, 0.7487], ["O", "2a", 0.2262, 0, 0.7753], ["O", "2a", 0.2864, 0, 0.2187], ["O", "2a", 0.7161, 0, 0.2806], ["O", "2a", 0.7745, 0, 0.7094], ["O", "4b", 0.2446, 0.2829, 0.9977], ["O", "4b", 0.2488, 0.2152, 0.4974], ["O", "4b", 0.4992, 0.2182, 0.7444], ["O", "4b", 0.4989, 0.2806, 0.2554]], "relaxed_in": "r²SCAN+U (U = 1 eV on Cr)", "starting_structure": "a calculated one from the Materials Project"}, "ground_state": {"method": "r²SCAN+U", "program": "dft", "energy_above_hull_meV_per_atom": 7, "magnetic_order": "antiferromagnetic"}, "notes_on_the_results": {"notes": ["With 2% less and more volume (steps of 0.02 in ln V), and the shape and atoms relaxed, in the same magnetic order, the pressure changes by +4.01 and −3.66 GPa, which is a bulk modulus of 192 GPa. Each 1% of volume changes a by 0.33%, b by 0.33% and c by 0.34%, and the angles too.", "The integral of the spin density's size, which is 0.56 μB per atom, changes by −0.69% when squeezed and by +0.72% when stretched, so d ln m/d ln V is 0.35.", "Its elastic constants didn't settle whether the structure is mechanically stable, and these results are for it with its symmetry kept.", "The remaining notes are on the crystal's structure and ground state.", "The crystal's relaxation began in space group P1 with 20 atoms in the primitive cell, and ended within 0.03 Å of the higher symmetry of space group Cm.", "The ground state's Fermi level lies about 0.3 eV below a gap of about 2.0 eV, with 2 holes between them for every 40 atoms. A functional without exact exchange, or a high symmetry, can spread out a carrier that the real crystal traps.", "The crystal comes out as a metal with its U, which suits insulators: a U favours moments, and an order of charges or orbitals that would open a gap can be missed."]}, "run_times": {"this_property": ["r²SCAN+U relaxation in a fixed cell, 11 runs (40 atoms, 200 k-points, spin-polarised): from 3.9 min (2 steps) to 9.7 min (5 steps) on 16 vCPUs (AMD EPYC), summing to 79 min."]}}